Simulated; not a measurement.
{"formula": "SrSc2O4", "space_group": "Pnma", "property": "lattice thermal conductivity", "of": {"temperature_K": 600}, "method": {"name": "the phonons' Boltzmann equation with three-phonon, four-phonon and isotope scattering, and wave-like tunnelling between branches, on forces from r²SCAN", "program": "Our DFT code, phono3py 4.13 and FourPhonon 1.3, with our own scripts for the force constants", "known_error": "In our test of r²SCAN near 300 K on 7 crystals with such strongly damped phonons, it was typically a factor of 1.4 from the measured value, and mostly too low."}, "notes": ["The crystal is taken as perfectly ordered, and any mixing of its elements on one kind of site, as in a solid solution, would usually lower the conductivity, and greatly if their masses differ widely.", "The conductivity is a mean over directions, for the perfect lattice as it is at 0 K, whether or not that survives to this temperature.", "The force constants were fitted to the forces in 50 randomly displaced supercells, with Born charges found by perturbation theory in our DFT code with r²SCAN.", "The strongest bonds set the cubic forces' share, which says little of a loosely held atom.", "The carriers' medians are weighted by the heat that each mode carries, and that of the free path needn't be the product of the other two. These medians follow whichever modes still carry the heat, so more scattering can raise them.", "The carriers' speed along a direction is only its part that way, and the figures that name no direction are of the mean.", "Branches are counted from the lowest at each wavevector.", "The phonons' mesh has 195 wavevectors, and a listed mode's share of the heat is that of all its equivalent wavevectors together. The modes nearest Γ also stand for the longer waves that the mesh misses, so their shares, and those of the lowest frequencies, depend on the mesh.", "Tunnelling between branches is in the conductivity, and is left out of the shares of the heat and of the medians.", "The grains' walls are taken to scatter every phonon. The values by axis within one grain have the bulk crystal's tunnelling.", "An element's sites are numbered in the order in which the structure lists them.", "Wavevectors q are in the reciprocal axes of the conventional cell.", "The remaining notes are on the crystal's structure and ground state.", "The gap in r²SCAN is typically 20 to 30% too narrow, by our tests."], "caution": "Some of these results are doubtful; see the notes after them.", "structure": {"cell": {"a": 9.696, "b": 3.186, "c": 11.295}, "sites": [["Sr", "4c", 0.2447, 0.25, 0.1537], ["Sc", "4c", 0.0697, 0.25, 0.39], ["Sc", "4c", 0.0787, 0.25, 0.8939], ["O", "4c", 0.0745, 0.25, 0.5737], ["O", "4c", 0.2925, 0.25, 0.8403], ["O", "4c", 0.3835, 0.25, 0.5205], ["O", "4c", 0.4782, 0.25, 0.2834]], "relaxed_in": "r²SCAN", "starting_structure": "a calculated one from the Alexandria database"}, "values": {"conductivity_W_per_m_K": 3.7, "conductivity_by_axis_W_per_m_K": {"a": 2.9, "b": 5.5, "c": 2.6}, "isotopically_pure_conductivity_W_per_m_K": 3.7, "conductivity_in_100_nm_grains_W_per_m_K": 3.1, "conductivity_by_axis_within_one_100_nm_grain_W_per_m_K": {"a": 2.3, "b": 4.9, "c": 2.2}, "frequency_below_which_heat_is_carried_in_100_nm_grains_cm-1": {"50%": 103, "90%": 290}, "percent_of_heat_by_the_lowest_three_branches_in_100_nm_grains": 44, "lattice_thermal_diffusivity_mm2_per_s": 1.2, "isochoric_heat_capacity_MJ_per_m3_K": 3.13, "heat_carriers": {"median_free_path_nm": 11, "median_speed_km_per_s": 3.8, "median_lifetime_ps": 2.9, "percent_of_heat_capacity_that_carries_half_the_heat": 0.82}, "heat_carriers_along_the_best_direction": {"median_speed_km_per_s": 2.6, "median_lifetime_ps": 1.6, "percent_of_heat_capacity_that_carries_half_the_heat": 2.6}, "heat_carriers_along_the_worst_direction": {"median_speed_km_per_s": 3.3, "median_lifetime_ps": 6.3, "percent_of_heat_capacity_that_carries_half_the_heat": 0.14}, "frequency_below_which_heat_is_carried_cm-1": {"50%": 88, "90%": 262}, "percent_of_heat_by_frequency_cm-1": {"0 to 50": 17, "50 to 100": 40, "100 to 150": 12, "150 to 200": 13, "200 to 250": 7, "250 to 300": 3, "300 to 350": 3, "over 350": 5}, "percent_of_heat_by_branch": {"1": 17, "2": 22, "3": 13, "4": 3, "5": 4, "6": 2, "7 to 84": 38}, "modes_that_carry_the_most_heat": [{"branch": 3, "at": "q = (0, 1/13, 0)", "equivalent_wavevectors": 2, "frequency_cm-1": 67, "speed_km_per_s": 7.8, "lifetime_ps": 8.1, "percent_of_heat": 3.6}, {"branch": 3, "at": "q = (1/5, 0, 0)", "equivalent_wavevectors": 2, "frequency_cm-1": 50, "speed_km_per_s": 7.2, "lifetime_ps": 11, "percent_of_heat": 3.3}, {"branch": 2, "at": "q = (1/5, 1/13, 1/3)", "equivalent_wavevectors": 8, "frequency_cm-1": 66, "speed_km_per_s": 4.3, "lifetime_ps": 6.3, "percent_of_heat": 2.8}, {"branch": 2, "at": "q = (1/5, 0, 0)", "equivalent_wavevectors": 2, "frequency_cm-1": 30, "speed_km_per_s": 4.3, "lifetime_ps": 26, "percent_of_heat": 2.8}, {"branch": 2, "at": "q = (0, 0, 1/3)", "equivalent_wavevectors": 2, "frequency_cm-1": 43, "speed_km_per_s": 4.2, "lifetime_ps": 15, "percent_of_heat": 2.6}, {"branch": 2, "at": "q = (1/5, 1/13, 0)", "equivalent_wavevectors": 4, "frequency_cm-1": 50, "speed_km_per_s": 4.6, "lifetime_ps": 9.9, "percent_of_heat": 2.5}, {"branch": 2, "at": "q = (0, 1/13, 1/3)", "equivalent_wavevectors": 4, "frequency_cm-1": 57, "speed_km_per_s": 4.2, "lifetime_ps": 9.8, "percent_of_heat": 2.5}, {"branch": 3, "at": "q = (1/5, 1/13, 0)", "equivalent_wavevectors": 4, "frequency_cm-1": 79, "speed_km_per_s": 7.0, "lifetime_ps": 4.1, "percent_of_heat": 2.5}], "heat_capacity_weighted_anharmonic_linewidth_percent_of_frequency": 4.0, "cubic_forces_at_classical_thermal_displacements_percent_of_harmonic": 19, "four_phonon_percent_of_heat_carrying_phonons_scattering": 8, "tunnelling_percent_of_conductivity": 20}, "ground_state": {"method": "r²SCAN", "program": "our DFT code", "energy_above_hull_meV_per_atom": 0, "magnetic_order": "none"}, "notes_on_the_results": {"notes": ["The conductivity would be 7% higher without four-phonon scattering, and unchanged in the relaxation-time approximation.", "Our own correction for the longest sound waves, which phono3py's mesh samples poorly, gives 12% of the conductivity.", "Tunnelling isn't calculated again for the mean values without four-phonon scattering, with one isotope of each element and in grains, but is held at 0.74 W/(m K).", "By the fitted force constants, the lowest optical mode at Γ is 92 cm⁻¹, moving the atoms mostly along b, with 67% of its kinetic energy on Sr and 23% on Sc (21% on Sc1); and the lowest mode of the waves that double the cell, at q = (0, 0, 1/2), is 61 cm⁻¹, moving the atoms mostly along b, with 47% of its kinetic energy on Sr, 33% on Sc (18% on Sc1 and 15% on Sc2) and 20% on O.", "At 600 K its phonons are strongly damped. Heat then also shifts their frequencies, which is left out, and can change the value by a third or more.", "A separate calculation of its harmonic spectrum, by frozen waves, found no imaginary mode at its own wavevectors.", "The remaining notes are on the crystal's structure and ground state.", "Only estimates put some other structures of this formula higher, so one may still be lower. They rest partly on a stored DFT result in ABINIT's r²SCAN, shifted by a fit to the scale of our DFT code's r²SCAN, and partly on a structure that a learned potential relaxed, and DFT didn't."]}, "run_times": {"this_property": ["Drawing of randomly displaced supercells: 2 s on 4 vCPUs (AMD EPYC).", "Our DFT code, r²SCAN single point, 54 runs: from 10 s (112 atoms, 2 k-points) to 54 s (140 atoms, 2×2×2 k-mesh) on 16 vCPUs, summing to 18 min.", "Our DFT code, r²SCAN DFPT permittivity and Born charges with their ground state (28 atoms, 24 k-points, further k-points of its own for the field's response): 25 s on 16 vCPUs (AMD EPYC).", "phono3py and FourPhonon, phonon Boltzmann transport with three-phonon scattering and randomly sampled four-phonon processes, after a fit of force constants to given forces (28 atoms, 195 three-phonon q-points): 5.3 min on 16 vCPUs (AMD EPYC).", "Together these used 6.3 vCPU-hours."]}}